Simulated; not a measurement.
{"formula": "Mg3Cu2Zn9", "space_group": "Immm", "property": "relaxed structure and formation energy", "method": {"name": "r²SCAN", "program": "dft", "known_error": "On alloys and other crystals with few anions or none in our tests, it missed measured formation enthalpies by 0.05 eV per atom and volumes by 1.5% on average. Its competing phases and elements may have used any of our builds. Put on one zero, their energies agreed within 0.13 meV per atom in nine of ten, but about one magnetic run in fifty ended in another state."}, "notes": ["The hull is built from a list of measured and predicted phases of these elements, in the same method. Most of those were relaxed by a learned potential and then loosely by DFT, which in a few left the potential's cell as it was.", "In our tests the cohesive energies of 22 transition metals missed by 0.4 eV per atom on average, and a compound carries its elements' errors in proportion.", "The states at the Fermi level are averaged over about 0.1 eV.", "A label such as Mg1 counts that element's sites, in the structure's order.", "The formation energy is relative to hcp Mg, fcc Cu and hcp Zn.", "Our list of phases has no other structure of this formula, so none was compared."], "caution": "Some of these results are doubtful; see the notes after them.", "structure": {"cell": {"a": 4.201, "b": 9.576, "c": 10.657}, "sites": [["Mg", "2a", 0, 0, 0], ["Mg", "4i", 0, 0, 0.2832], ["Cu", "4h", 0, 0.1431, 0.5], ["Zn", "2d", 0.5, 0, 0.5], ["Zn", "8l", 0, 0.2774, 0.1365], ["Zn", "8l", 0, 0.3677, 0.3715]], "relaxed_in": "r²SCAN", "before_relaxation": {"source": "a calculated one from the Alexandria database", "space_group": "Immm", "cell": {"a": 4.227, "b": 8.988, "c": 12.169}, "sites": [["Mg", "2a", 0, 0, 0], ["Mg", "4i", 0, 0, 0.3062], ["Cu", "4h", 0, 0.1834, 0.5], ["Zn", "2d", 0.5, 0, 0.5], ["Zn", "8l", 0, 0.2725, 0.1205], ["Zn", "8l", 0, 0.3589, 0.3294]]}}, "values": {"formation_energy_eV_per_atom": -0.079, "energy_above_hull_meV_per_atom": 74, "cohesive_energy_eV_per_atom": 1.95, "band_gap_eV": 0.0, "states_at_fermi_level_per_eV_per_atom": 0.25, "unenhanced_sommerfeld_coefficient_mJ_per_K2_per_mol_of_atoms": 0.59, "density_g_per_cm3": 6.11, "volume_Å3_per_atom": 15.31, "magnetic_order": "none", "dimensions_of_bonding": 3, "is_polar": false, "nearest_neighbours_Å": {"Cu–Zn": 2.51, "Zn–Zn": 2.52, "Mg–Cu": 2.69, "Mg–Zn": 2.81}, "neighbours": {"Mg1": "12 Zn (8 at 2.81 and 4 at 3.03 Å) and 2 Mg at 3.02 Å", "Mg2": "2 Cu at 2.69 Å, 12 Zn at 2.96 to 3.12 Å and 1 Mg at 3.02 Å", "Cu": "8 Zn (2 at 2.51, 2 at 2.55 and 4 at 2.67 Å), 2 Mg at 2.69 Å and 1 Cu at 2.74 Å", "Zn1": "4 Cu at 2.51 Å, 4 Zn at 2.58 Å and 4 Mg at 3.12 Å", "Zn2": "5 Zn at 2.52 to 2.91 Å, 2 Cu at 2.67 Å and 4 Mg (1 at 3.03, 1 at 3.08 and 2 at 3.11 Å)", "Zn3": "5 Zn at 2.52 to 2.74 Å, 1 Cu at 2.55 Å and 4 Mg (2 at 2.81 and 2 at 2.96 Å)"}, "lowest_mixture_of_other_formulas": [{"formula": "MgZn2", "space_group": "P6_3/mmc", "share_of_atoms": 0.486, "formation_energy_eV_per_atom": -0.165, "structure_is_from": "the Materials Project"}, {"formula": "Cu17Zn35", "space_group": "P1", "share_of_atoms": 0.357, "formation_energy_eV_per_atom": -0.115, "structure_is_from": "the Materials Project"}, {"formula": "Mg2CuZn3", "space_group": "R-3m", "share_of_atoms": 0.157, "formation_energy_eV_per_atom": -0.198, "structure_is_from": "Alexandria"}], "energy_above_that_mixture_meV_per_atom": 74}, "notes_on_the_results": {"notes": ["DFT reaches this structure both by itself and after a learned potential has taken the relaxation's first steps. No distortion of lower symmetry was looked for, except any that an order of spins or orbitals brings, so the crystal may be unstable against one.", "The crystal's relaxation moved far from the starting structure.", "No lower state came from starting with parallel spins."]}, "run_times": {"relaxation_and_ground_state": ["The learned potential PET-MAD, first guess at the structure, which DFT may not use (14 atoms): 16 s on 4 vCPUs (AMD EPYC).", "r²SCAN single point, 5 runs (14 atoms): from 18 s (48 k-points, spin-polarised) to 35 s (160 k-points, spin-polarised, light settings) on 4 vCPUs (Intel Xeon), summing to 2.2 min.", "r²SCAN single point (14 atoms, 432 k-points): 16 s on 16 vCPUs (Intel Xeon).", "r²SCAN relaxation, 4 runs (14 atoms): from 8 s (81 k-points, 2 steps) to 46 s (432 k-points, 5 steps) on 16 vCPUs (Intel Xeon), summing to 95 s.", "r²SCAN single point with band energies (14 atoms, 192 k-points, bands at 204 k-points): 30 s on 16 vCPUs (Intel Xeon).", "Together these used 47 vCPU-minutes."]}}